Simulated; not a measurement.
{"step": "Al(N(CH3)3)* → Al* + N(CH3)3*", "face": "Ni(111)", "about": "Part of a network of reactions for the thermal atomic layer deposition of Ni on itself. The slab was cut from the crystal at rev-vdW-DF2's lattice (a = 3.497 Å), and is 6.1 Å thick, with its lowest 50% of atoms held. It's a magnet in rev-vdW-DF2, with up to 0.7 μB on an atom, and the learned potentials that proposed its structures take no spin. In rev-vdW-DF2's tests of this slab with Cl, CO and an adatom, a finer k-mesh than the energies' moved an energy of adsorption by up to 0.01 eV (0.8%), a wider cell (where the site was the same) by 0.007 eV (0.4%), and more held layers by 0.01 eV (0.6%), where the percentages are of those energies' mean size. r²SCAN+rVV10 makes the clean slab a stronger magnet than rev-vdW-DF2 does (0.81 μB an atom against 0.65), and can stand apart on it: counted from CH₄ and H₂, it puts a C atom 0.48 eV higher, against at most 0.13 on the pure metals without spin.", "method": "Plane-wave PAW DFT in our DFT code. rev-vdW-DF2 made the structures and vibrations, from starts that learned potentials proposed, and r²SCAN+rVV10, optB88-vdW and RPBE are single points on those structures. optB88-vdW is close kin to rev-vdW-DF2, so their agreement shows little, and RPBE has no dispersion, so it binds large fragments too weakly. A star marks what is adsorbed. Each fragment is alone in its cell on a clean face, where a film that grows is crowded and rough. Energies are electronic, with no zero-point energy unless they say so. The slab is Ni64, with its lowest 32 atoms held, in a cell of 0.85 nm² by 25 Å, with a dipole correction. Its k-mesh is 2×2 shifted for structures and 3×3 shifted for energies, which are extrapolated from a Gaussian smearing of 0.2 eV. Each energy had a search for lower electronic states. rev-vdW-DF2's also tested for a magnet, and the other methods have spin only where it found one. Wavenumbers are with the slab held still, so by the reduced mass the stretch of a bond to one of its atoms is too low, by up to about half where that atom is much the lighter. Reactants and products are each at their lowest found, and apart, from runs that aren't among those timed here. Atoms count as bonded within 1.22 times the sum of their covalent radii plus 0.1 Å, and hollows of different stacking aren't told apart.", "search": "The learned potential PET-MAD began 18 scans and 40 guesses with the bonds half made, and refined the lowest, which it also tried at 24 other places. Another learned potential climbed from 32 copies of the lowest tops. DFT tried 3 of the lowest paths, and a lower one may exist. Moves between sites and conformers are taken to be faster than the step. One calculator jumped between all these structures, which is the likely cause of any warning on its trajectory's energy.", "known_errors": ["Against 15 barriers of small molecules on Ru, Rh, Ir and NiAl, derived from measurements (three are those of functionals that match molecular beams, one of them RPBE), the mean absolute error was 0.41 eV (46% of the mean size) in rev-vdW-DF2, 0.50 (55%) in r²SCAN+rVV10, 0.35 (39%) in optB88-vdW and 0.16 (18%) in RPBE. On average rev-vdW-DF2 put the 7 from the gas 0.56 eV (77%) too low, the 5 splittings on the surface 0.29 eV (31%) too low and the 3 recombinations 0.28 eV (22%) too high. In rev-vdW-DF2, 29 differences between them of over 0.2 eV (0.87 on average) were 58% off, and 86% had the right sign. So rev-vdW-DF2 missed our pass mark (0.2 eV and 25%, with differences under 50% off and 85% right in sign). RPBE met it. Trends between faces are barely tested. No measured case had a halogen, a precursor or a large ligand, or was on Mo or a silicide.", "In all 26 whole reactions that were checked against tabulated enthalpies (of metal halides, carbonyls and RuO₄), all four methods put the way from the gaseous precursor to the film too far uphill, by a mean 1.6 to 1.9 eV a molecule (47% to 57% of the mean size). Their spread doesn't show this error, and how it's shared among the steps is unknown.", "A random 162 steps were searched again on PET-MAD alone, about three times as hard and from another seed. In rev-vdW-DF2 its top was over 0.1 eV lower (about 14% of a typical barrier) in 24, and that much higher in 11. Only 10 of the lower ones were converged saddles that lead to the products, and those were at most 0.5 eV lower.", "As a test of the program alone, VASP made r²SCAN+rVV10 single points on the same structures for 1099 steps of smaller fragments without spin. Its barriers differed from our DFT code's by a mean 0.004 eV (0.6% of their mean size), and by at most 0.03."], "outcome": "The top is a saddle that was converged on DFT's forces, with a negative curvature along its mode. DFT relaxations from its two sides gave the structures before and after it. Those could stop at 0.05 eV/Å, so either may be a shelf and no true minimum.", "top_above_the_reactants_eV": {"rev-vdW-DF2": 0.96, "r²SCAN+rVV10": 1.04, "optB88-vdW": 0.91, "RPBE": 1.01, "range": "0.13 eV, 13% of their mean size (0.13 eV without RPBE)"}, "reaction_energy_eV": {"rev-vdW-DF2": 0.33, "r²SCAN+rVV10": 0.31, "optB88-vdW": 0.28, "RPBE": 0.8, "range": "0.52 eV, 121% of their mean size (0.05 eV without RPBE)", "signs": "agree"}, "rates": {"about": "By transition-state theory, at kT/h over the highest in free energy of the top and the two sides, with no tunnelling, diffusion or count of equivalent paths. Where two fragments meet, a constant is per site, and is to be multiplied by both coverages. The adsorbate's atoms vibrate harmonically on a rigid slab, with imaginary modes and those under 50 cm⁻¹ raised to that, which understates the entropy of what is loosely bound.", "°C": [200, 300, 400], "forward": {"rev-vdW-DF2_zero_point_change_to_the_top_eV": -0.08, "rev-vdW-DF2_prefactor_over_the_top_at_300_°C_per_s": "1.3e+13", "log10_rate_constant_per_s": {"rev-vdW-DF2": [3.7, 5.4, 6.6], "r²SCAN+rVV10": [2.9, 4.7, 6.0], "optB88-vdW": [4.3, 5.9, 7.0], "RPBE": [3.2, 5.0, 6.2], "range": [1.4, 1.2, 1.0], "range_without_RPBE": [1.4, 1.2, 1.0]}}, "backward": {"rev-vdW-DF2_zero_point_change_to_the_top_eV": -0.05, "rev-vdW-DF2_prefactor_over_the_top_at_300_°C_per_s": "3.4e+13", "log10_rate_constant_per_s": {"rev-vdW-DF2": [7.2, 8.4, 9.2], "r²SCAN+rVV10": [6.2, 7.5, 8.4], "optB88-vdW": [7.2, 8.4, 9.2], "RPBE": [11.8, 12.1, 12.4], "range": [5.6, 4.6, 4.0], "range_without_RPBE": [1.0, 0.9, 0.8]}}}, "in_rev-vdW-DF2": {"apart": {"Al(N(CH3)3)*": "Al to 3 Ni", "Al*": "Al to 3 Ni", "N(CH3)3*": "N to 1 Ni"}, "along_the_path": {"before": {"eV_against_the_top_on_the_structures_mesh": -0.95, "parting_Al1–N6_Å": 2.03, "bonded": "Al to 3 Ni"}, "top": {"eV_against_the_top_on_the_structures_mesh": 0.0, "parting_Al1–N6_Å": 3.5, "bonded": "Al to 3 Ni"}, "after": {"eV_against_the_top_on_the_structures_mesh": -0.06, "parting_Al1–N6_Å": 3.92, "bonded": "Al to 3 Ni"}}, "at_the_top": {"bonds_to_the_slab_Å": {"Al1–Ni(s)": [2.32, 2.32, 2.36]}, "own_bonds_Å": {"C2–N6": 1.46, "N6–C7": 1.46, "N6–C11": 1.46}, "bader_charge_e": 1.01, "bader_charges_e": {"Al1": 1.03, "C2": 0.33, "N6": -0.96, "C7": 0.33, "C11": 0.32}, "work_function_eV": {"clean": 5.33, "with_it": 4.25}, "d_band_centre_of_the_bonded_atoms_when_clean_eV": -1.46, "moment_of_the_cell_μB": {"clean": 41.45, "with_it": 40.36}, "largest_move_of_a_slab_atom_Å": 0.06, "wavenumbers_cm-1": "41i 41 47 69 96 105 127 143 259 272 283 289 371 416 417 817 1021 1022 1028 1075 1076 1157 1248 1255 1381 1382 1408 1413 1418 1423 1435 1443 1454 2812 2813 2825 2912 2918 2947 2990 2990 2994", "structure_Å": "Al1 0.00 0.00 1.81; C2 1.87 1.15 4.42; H3 0.90 1.66 4.34; H4 1.71 0.06 4.38; H5 2.31 1.39 5.41; N6 2.74 1.56 3.32; C7 4.01 0.85 3.37; H8 4.65 1.17 2.53; H9 4.56 1.05 4.32; H10 3.84 -0.23 3.28; C11 2.94 3.01 3.34; H12 3.42 3.35 4.29; H13 1.97 3.52 3.22; H14 3.59 3.30 2.50; Ni(s) -1.33 -0.77 0.02; Ni(s) 1.22 -0.78 -0.01; Ni(s) -0.07 1.44 -0.01"}}, "run_times": ["a search for a fragment's poses with the learned potential PET-MAD (78 atoms): 430 s on 16 vCPUs (AMD EPYC).", "a search for a step's saddles with the learned potential PET-MAD (78 atoms): 1,259 s on 16 vCPUs (Intel Xeon).", "rev-vdW-DF2 search for a saddle and its ends in our DFT code, with the learned potential PET-MAD choosing the steps, 2 runs (78 atoms): 485 to 1,272 s each on 16 vCPUs (AMD EPYC).", "rev-vdW-DF2 relaxation of a slab in our DFT code (64 atoms): 78 s on 16 vCPUs (AMD EPYC).", "rev-vdW-DF2 single point on a slab in our DFT code, with a search for lower electronic states, 3 runs (64 to 78 atoms): 123 to 240 s each on 16 vCPUs (AMD EPYC, Intel Xeon).", "r²SCAN+rVV10 single point on a slab in our DFT code, with a search for lower electronic states, 2 runs (64 to 78 atoms): 508 to 859 s each on 16 vCPUs (AMD EPYC).", "optB88-vdW single point on a slab in our DFT code, with a search for lower electronic states, 2 runs (64 to 78 atoms): 185 to 463 s each on 16 vCPUs (AMD EPYC, Intel Xeon).", "RPBE single point on a slab in our DFT code, with a search for lower electronic states, 2 runs (64 to 78 atoms): 187 to 194 s each on 16 vCPUs (AMD EPYC, Intel Xeon).", "searches for saddles and their ends with a learned potential, and not DFT (78 atoms): 21 s on one shared H100.", "rev-vdW-DF2 force constants of an adsorbate by finite differences in our DFT code, 3 runs (78 atoms): 854 to 1,162 s each on 16 vCPUs (AMD EPYC, Intel Xeon)."]}